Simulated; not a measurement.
{"formula": "HfZrO", "space_group": "P2_1/c", "property": "surface energy and work function", "of": {"face": "(1 3 1)", "termination": "HfZrO, with HfZrO at 1.64 Å beneath it as cut"}, "method": {"name": "r²SCAN on a slab", "program": "dft", "known_error": "In our r²SCAN tests, work functions were 0.2 eV too low on average and up to 0.7 (37 faces of 16 crystals), and five elements' mean surface energies within 21% of measurement; compounds' are untested."}, "notes": ["The surface stress is rough: in our test on one face of a metal, it went from 0.8 to 1.9 N/m with the mesh and the thickness.", "The cut breaks 24.5 Hf–Zr (3.05 to 3.29 Å), 8.8 Hf–Hf (3.18 to 3.28 Å), 8.8 Zr–Zr (3.19 to 3.28 Å), 7.0 Hf–O (2.25 to 2.28 Å) and 7.0 Zr–O (2.30 to 2.32 Å) bonds per nm², for the two new faces together.", "The slab is bare and stoichiometric. A learned potential (PET-OMat) chose its cut and starting positions, from which r²SCAN relaxed it. A reconstruction may have been missed, and no other thickness was tried.", "The values leave out spin–orbit coupling."], "values": {"surface_energy_J_per_m2": 2.02, "work_function_eV": 3.12, "tensile_surface_stress_averaged_over_directions_N_per_m": 0.9, "outer_atoms_move_out_from_slab_middle_A": {"O": -0.07, "Zr": -0.12, "Hf": -0.14}}, "structure": {"cell": {"a": 6.029, "b": 5.729, "c": 6.027, "beta": 116.17}, "sites": [["Hf", "4e", 0.1298, 0.1611, 0.3695], ["Zr", "4e", 0.3687, 0.6588, 0.631], ["O", "4e", 0.244, 0.0021, 0.7456]], "relaxed_in": "r²SCAN", "starting_structure": "a calculated one from the Alexandria database", "slab": {"atoms": 84, "thickness_A": 11.5, "surface_cell": {"a": 10.23, "b": 12.26, "gamma": 65.4}}}, "ground_state": {"method": "r²SCAN", "program": "dft", "energy_above_hull_meV_per_atom": 37, "magnetic_order": "none"}, "notes_on_the_results": {"notes": ["The remaining notes are on the crystal's structure and ground state.", "Another structure of this formula, one from Alexandria in space group P2_1/c too but with its atoms arranged differently, lies 14 meV per atom below the crystal."]}, "run_times": {"this_property": ["The learned potential PET-OMat, first guess at the structure, which DFT may not use (12 atoms): 8 s on 4 vCPUs (AMD EPYC).", "The learned potential PET-OMat, screening and relaxations of candidate slabs, 3 runs (at most 112 atoms): from 40 s (1 face) to 4.3 min (15 faces) on 16 vCPUs, summing to 5.8 min.", "r²SCAN relaxation in a fixed cell, 5 runs (cell with vacuum): from 33 s (24 atoms, 42 k-points, 5 steps) to 3.3 min (84 atoms, 12 k-points, 6 steps) on 16 vCPUs (Intel Xeon), summing to 7.0 min.", "r²SCAN single point, 8 runs: from 39 s (12 atoms, 1,080 k-points) to 4.4 min (84 atoms, 30 k-points, cell with vacuum) on 16 vCPUs (Intel Xeon), summing to 11 min.", "Together these used 6.2 vCPU-hours.", "These runs were for 5 cuts of its faces together."]}}